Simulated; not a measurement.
{"formula": "Rb2ScGaI6", "space_group": "R-3", "property": "electric field gradients and quadrupole couplings", "method": {"name": "r²SCAN+rVV10", "program": "dft", "known_error": "In our tests on 74 crystals, 83 quadrupole couplings of various elements lay typically 10% from the measured ones, and within 25% four times in five, though small ones can be far off."}, "notes": ["The gradients are for atoms at rest. Vzz is the tensor's principal value of largest size. A coupling is the size of eQVzz/h, for the isotope's tabulated quadrupole moment Q (Stone, IAEA, INDC(NDS)-0833, 2021).", "Spin–orbit coupling is left out, which can move the gradients at and beside I. In our tests it moved some heavy elements' by next to nothing, and Bi's in Bi₂Se₃ by over half.", "The remaining notes are on the crystal's structure and ground state.", "The gap of a halide in r²SCAN+rVV10 is typically 25 to 35% too narrow, by our tests."], "structure": {"cell": {"a": 8.538, "c": 19.6}, "sites": [["Rb", "6c", 0, 0, 0.251], ["Sc", "3a", 0, 0, 0], ["Ga", "3b", 0, 0, 0.5], ["I", "18f", 0.0235, 0.4384, 0.7503]], "relaxed_in": "r²SCAN+rVV10", "starting_structure": "a calculated one from the Open Quantum Materials Database"}, "values": {"sites": {"Rb": {"Vzz_1e21_V_per_m2": 1.72, "asymmetry": 0.0, "isotope": "87Rb", "quadrupole_coupling_size_MHz": 5.55, "highest_NQR_line_MHz": 2.77}, "Sc": {"Vzz_1e21_V_per_m2": 0.27, "asymmetry": 0.0, "isotope": "45Sc", "quadrupole_coupling_size_MHz": 1.45, "highest_NQR_line_MHz": 0.311}, "Ga": {"Vzz_1e21_V_per_m2": 0.65, "asymmetry": 0.0, "isotope": "69Ga", "quadrupole_coupling_size_MHz": 2.68, "highest_NQR_line_MHz": 1.34}, "I": {"Vzz_1e21_V_per_m2": 23.7, "asymmetry": 0.05, "Vzz_axis": "towards a neighbouring Sc", "isotope": "127I", "quadrupole_coupling_size_MHz": 394, "highest_NQR_line_MHz": 118}}}, "ground_state": {"method": "r²SCAN+rVV10", "program": "dft", "energy_above_hull_meV_per_atom": 57, "magnetic_order": "none"}, "notes_on_the_results": {"notes": ["Among the atoms of I, Vzz lies along 3 different directions.", "By Löwdin's projections, I's p orbital along the axis of Vzz holds 1.67 electrons, and the two across it 1.89 each on average. These counts move charge from anions to cations, so they compare only between sites with like neighbours, and to about 0.03 electron. In our tests such counts followed large changes of a gradient, but not always those of about 10%."]}, "run_times": {"this_property": ["r²SCAN+rVV10 single point with electric field gradients (10 atoms, 98 k-points): 29 s on 4 vCPUs (Intel Xeon).", "r²SCAN+rVV10 single point (10 atoms, 98 k-points): 42 s on 4 vCPUs (Intel Xeon).", "Together these used 4.7 vCPU-minutes."]}}